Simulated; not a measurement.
{"formula": "Ru2ZrIn", "space_group": "P4/mmm", "property": "relaxed structure and formation energy", "method": {"name": "r²SCAN", "program": "dft", "known_error": "On alloys and other crystals with few anions or none in our tests, it missed measured formation enthalpies by 0.05 eV per atom and volumes by 1.5% on average. Its competing phases and elements may have used any of our builds. Put on one zero, their energies agreed within 0.13 meV per atom in nine of ten, but about one magnetic run in fifty ended in another state."}, "notes": ["A learned potential took the relaxation's first steps, and DFT finished it. No distortion of lower symmetry was looked for, except any that an order of spins or orbitals brings, so the crystal may be unstable against one.", "The hull is built from a list of measured and predicted phases of these elements, in the same method. Most of those were relaxed by a learned potential and then loosely by DFT, which in a few left the potential's cell as it was.", "In our tests the cohesive energies of 22 transition metals missed by 0.4 eV per atom on average, and a compound carries its elements' errors in proportion.", "The states at the Fermi level are averaged over about 0.1 eV.", "The formation energy is relative to hcp Ru, ω-Zr (lower in r²SCAN than its usual form) and tetragonal In."], "values": {"formation_energy_eV_per_atom": -0.459, "energy_above_hull_meV_per_atom": 17, "cohesive_energy_eV_per_atom": 5.63, "band_gap_eV": 0.0, "states_at_fermi_level_per_eV_per_atom": 0.55, "unenhanced_sommerfeld_coefficient_mJ_per_K2_per_mol_of_atoms": 1.29, "density_g_per_cm3": 10.16, "volume_Å3_per_atom": 16.68, "magnetic_order": "none", "dimensions_of_bonding": 3, "is_polar": false, "nearest_neighbours_Å": {"Ru–In": 2.79, "Ru–Zr": 2.79}, "neighbours": {"Ru": "4 Zr at 2.79 Å, 4 In at 2.79 Å and 4 Ru at 3.18 Å", "Zr": "8 Ru at 2.79 Å, 4 In at 3.18 Å and 2 Zr at 3.30 Å", "In": "8 Ru at 2.79 Å and 4 Zr at 3.18 Å"}, "shortest_distances_of_other_pairs_Å": {"In–In": 3.3}, "lowest_mixture_of_other_formulas": [{"formula": "Zr3Ru4In", "space_group": "R-3m", "share_of_atoms": 0.667, "formation_energy_eV_per_atom": -0.633, "structure_is_from": "Alexandria"}, {"formula": "RuIn3", "space_group": "P4_2/mnm", "share_of_atoms": 0.222, "formation_energy_eV_per_atom": -0.243, "structure_is_from": "the Materials Project"}, {"formula": "Ru", "share_of_atoms": 0.111}], "energy_above_that_mixture_meV_per_atom": 17}, "structure": {"cell": {"a": 4.498, "c": 3.298}, "sites": [["Ru", "2e", 0, 0.5, 0.5], ["Zr", "1a", 0, 0, 0], ["In", "1c", 0.5, 0.5, 0]], "relaxed_in": "r²SCAN", "before_relaxation": {"source": "a calculated one from the Alexandria database", "space_group": "P4/mmm", "cell": {"a": 4.517, "c": 3.344}, "sites": [["Ru", "2e", 0, 0.5, 0.5], ["Zr", "1a", 0, 0, 0], ["In", "1c", 0.5, 0.5, 0]]}}, "notes_on_the_results": {"notes": ["Another structure of this formula, one built by analogy with a form of Ru₂ZrAl, in space group Fm-3m, lies 7 meV per atom above the crystal.", "No lower state came from starting with parallel spins."]}, "run_times": {"relaxation_and_ground_state": ["The learned potential PET-MAD, first guess at the structure, which DFT may not use (4 atoms): 13 s on 4 vCPUs (AMD EPYC).", "r²SCAN single point, 4 runs (4 atoms): from 3 s (448 k-points, light settings) to 11 s (448 k-points, spin-polarised, light settings) on 4 vCPUs, summing to 29 s.", "r²SCAN relaxation (4 atoms, 512 k-points, 4 steps): 15 s on 4 vCPUs (Intel Xeon).", "r²SCAN relaxation (4 atoms, 3,146 k-points, 4 steps): 13 s on 16 vCPUs (Intel Xeon).", "r²SCAN single point with band energies (4 atoms, 648 k-points, bands at 312 k-points): 19 s on 4 vCPUs (Intel Xeon).", "Together these used 8.5 vCPU-minutes."]}}